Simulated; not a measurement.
{"formula": "Al4SnO7", "space_group": "Pmn2_1", "property": "electric field gradients and quadrupole couplings", "method": {"name": "r²SCAN", "program": "dft", "known_error": "In our tests on 74 crystals, 83 quadrupole couplings of various elements lay typically 10% from the measured ones, and within 25% four times in five, though small ones can be far off."}, "notes": ["The gradients are for atoms at rest. Vzz is the tensor's principal value of largest size. A coupling is the size of eQVzz/h, for the isotope's tabulated quadrupole moment Q (Stone, IAEA, INDC(NDS)-0833, 2021). A site's number counts its element's sites in the structure's order.", "Spin–orbit coupling is left out, which can move the gradients at and beside Sn. In our tests it moved some heavy elements' by next to nothing, and Bi's in Bi₂Se₃ by over half.", "The remaining notes are on the crystal's structure and ground state.", "The gap in r²SCAN is typically 20 to 30% too narrow, by our tests."], "caution": "Some of these results are doubtful; see the notes after them.", "values": {"sites": {"Al1": {"Vzz_1e21_V_per_m2": -2.12, "asymmetry": 0.94, "Vzz_axis": "at 16° to its shortest bond (to O)", "isotope": "27Al", "quadrupole_coupling_size_MHz": 7.51, "highest_NQR_line_MHz": 2.01}, "Al2": {"Vzz_1e21_V_per_m2": -2.17, "asymmetry": 0.78, "Vzz_axis": "at 16° to its shortest bond (to O)", "isotope": "27Al", "quadrupole_coupling_size_MHz": 7.68, "highest_NQR_line_MHz": 2.11}, "Sn": {"Vzz_1e21_V_per_m2": -19.3, "asymmetry": 0.01}, "O1": {"Vzz_1e21_V_per_m2": -5.5, "asymmetry": 0.61, "isotope": "17O", "quadrupole_coupling_size_MHz": 3.41, "highest_NQR_line_MHz": 0.962}, "O2": {"Vzz_1e21_V_per_m2": -5.44, "asymmetry": 0.52, "isotope": "17O", "quadrupole_coupling_size_MHz": 3.37, "highest_NQR_line_MHz": 0.964}, "O3": {"Vzz_1e21_V_per_m2": 2.66, "asymmetry": 0.26, "isotope": "17O", "quadrupole_coupling_size_MHz": 1.64, "highest_NQR_line_MHz": 0.487}, "O4": {"Vzz_1e21_V_per_m2": -4.79, "asymmetry": 0.25, "isotope": "17O", "quadrupole_coupling_size_MHz": 2.96, "highest_NQR_line_MHz": 0.878}}}, "structure": {"cell": {"a": 12.64, "b": 5.177, "c": 4.966}, "sites": [["Al", "4b", 0.1207, 0.1699, 0], ["Al", "4b", 0.2443, 0.6732, 0.0139], ["Sn", "2a", 0, 0.6663, 0.3401], ["O", "2a", 0, 0.3104, 0.1005], ["O", "4b", 0.1237, 0.8375, 0.0835], ["O", "4b", 0.1479, 0.1957, 0.6646], ["O", "4b", 0.2199, 0.3643, 0.1676]], "relaxed_in": "r²SCAN", "starting_structure": "a calculated one from the Alexandria database"}, "ground_state": {"method": "r²SCAN", "program": "dft", "energy_above_hull_meV_per_atom": 110, "magnetic_order": "none"}, "notes_on_the_results": {"notes": ["By Löwdin's projections, Al1's p orbital along the axis of Vzz holds 0.39 electrons, and the two across it 0.39 each on average; Al2's p orbital along the axis of Vzz holds 0.40 electrons, and the two across it 0.39 each on average. These counts move charge from anions to cations, so they compare only between sites with like neighbours, and to about 0.03 electron. In our tests an imbalance of under 0.2 electron followed the gradient poorly.", "Where the asymmetry is near 1, Vzz's sign and axis say little."]}, "run_times": {"this_property": ["r²SCAN single point with electric field gradients (24 atoms, 120 k-points): 31 s on 4 vCPUs (AMD EPYC).", "r²SCAN single point (24 atoms, 120 k-points): 43 s on 4 vCPUs (AMD EPYC).", "Together these used 4.9 vCPU-minutes."]}}